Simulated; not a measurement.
{"formula": "Sm3AgSiS7", "space_group": "P6_3", "property": "lattice thermal conductivity", "of": {"temperature_K": 600}, "method": {"name": "the phonons' Boltzmann equation with three-phonon, four-phonon and isotope scattering, and wave-like tunnelling between branches, on forces from r²SCAN", "program": "Our DFT code, phono3py 4.13 and FourPhonon 1.3, with our own scripts for the force constants", "known_error": "In our test of r²SCAN near 300 K on 7 crystals with such strongly damped phonons, it was typically a factor of 1.4 from the measured value, and mostly too low."}, "notes": ["The crystal is taken as perfectly ordered, and any mixing of its elements on one kind of site, as in a solid solution, would usually lower the conductivity, and greatly if their masses differ widely.", "The conductivity is a mean over directions, for the perfect lattice as it is at 0 K, whether or not that survives to this temperature.", "The force constants were fitted to the forces in 58 randomly displaced supercells, with Born charges found by perturbation theory in our DFT code with r²SCAN.", "The strongest bonds set the cubic forces' share, which says little of a loosely held atom.", "The carriers' medians are weighted by the heat that each mode carries, and that of the free path needn't be the product of the other two. These medians follow whichever modes still carry the heat, so more scattering can raise them.", "The carriers' speed along a direction is only its part that way, and the figures that name no direction are of the mean.", "Branches are counted from the lowest at each wavevector.", "The phonons' mesh has 275 wavevectors, and a listed mode's share of the heat is that of all its equivalent wavevectors together. The modes nearest Γ also stand for the longer waves that the mesh misses, so their shares, and those of the lowest frequencies, depend on the mesh.", "Tunnelling between branches is in the conductivity, and is left out of the shares of the heat and of the medians.", "The 4f levels of Sm, which scatter phonons and hold heat in a real crystal, are left out.", "Wavevectors q are in the reciprocal axes of the conventional cell.", "Our tests of these vibrations against measurement had no crystal with a partly filled 4f shell in the core.", "The remaining notes are on the crystal's structure and ground state.", "Sm is calculated as trivalent, with its 4f electrons held in the core, so their moment and levels are left out. Its PAW file is pslibrary's, regenerated with an added f projector that was set by agreement with VASP.", "Sm's empty 4f level may really lie below the conduction band, and narrow the gap.", "r²SCAN puts Cu's and Ag's filled d levels too high, so such a compound's gap is typically 0.6 to 1.1 eV too narrow, and can close."], "caution": "Some of these results are doubtful; see the notes after them.", "values": {"conductivity_W_per_m_K": 1.2, "conductivity_by_axis_W_per_m_K": {"a": 0.86, "b": 0.86, "c": 1.8}, "isotopically_pure_conductivity_W_per_m_K": 1.2, "conductivity_in_100_nm_grains_W_per_m_K": 1.0, "conductivity_by_axis_within_one_100_nm_grain_W_per_m_K": {"a": 0.74, "b": 0.74, "c": 1.5}, "frequency_below_which_heat_is_carried_in_100_nm_grains_cm-1": {"50%": 46, "90%": 105}, "percent_of_heat_by_the_lowest_three_branches_in_100_nm_grains": 59, "lattice_thermal_diffusivity_mm2_per_s": 0.62, "isochoric_heat_capacity_MJ_per_m3_K": 1.87, "heat_carriers": {"median_free_path_nm": 12, "median_speed_km_per_s": 2.3, "median_lifetime_ps": 5.8, "percent_of_heat_capacity_that_carries_half_the_heat": 0.85}, "heat_carriers_along_the_best_direction": {"median_speed_km_per_s": 1.8, "median_lifetime_ps": 4.2, "percent_of_heat_capacity_that_carries_half_the_heat": 0.93}, "heat_carriers_along_the_worst_direction": {"median_speed_km_per_s": 1.8, "median_lifetime_ps": 6.6, "percent_of_heat_capacity_that_carries_half_the_heat": 0.23}, "frequency_below_which_heat_is_carried_cm-1": {"50%": 45, "90%": 95}, "percent_of_heat_by_frequency_cm-1": {"0 to 20": 9, "20 to 40": 35, "40 to 60": 25, "60 to 80": 14, "80 to 100": 7, "100 to 120": 3, "120 to 140": 1, "over 140": 4}, "percent_of_heat_by_branch": {"1": 23, "2": 27, "3": 13, "4": 10, "5": 5, "6": 3, "7 to 72": 19}, "modes_that_carry_the_most_heat": [{"branch": 2, "at": "q = (1/5, 0, 1/11)", "equivalent_wavevectors": 12, "frequency_cm-1": 25, "speed_km_per_s": 2.5, "lifetime_ps": 15, "percent_of_heat": 6.0}, {"branch": 4, "at": "q = (1/5, 0, 1/11)", "equivalent_wavevectors": 12, "frequency_cm-1": 46, "speed_km_per_s": 3.8, "lifetime_ps": 6.7, "percent_of_heat": 5.9}, {"branch": 2, "at": "q = (1/5, 0, 0)", "equivalent_wavevectors": 6, "frequency_cm-1": 20, "speed_km_per_s": 2.6, "lifetime_ps": 19, "percent_of_heat": 4.9}, {"branch": 1, "at": "q = (1/5, 0, 0)", "equivalent_wavevectors": 6, "frequency_cm-1": 19, "speed_km_per_s": 2.3, "lifetime_ps": 20, "percent_of_heat": 4.3}, {"branch": 1, "at": "q = (1/5, 0, 1/11)", "equivalent_wavevectors": 12, "frequency_cm-1": 24, "speed_km_per_s": 2.5, "lifetime_ps": 9.5, "percent_of_heat": 3.7}, {"branch": 3, "at": "q = (0, 0, 1/11)", "equivalent_wavevectors": 2, "frequency_cm-1": 26, "speed_km_per_s": 4.8, "lifetime_ps": 14, "percent_of_heat": 2.9}, {"branch": 3, "at": "q = (1/5, 0, 0)", "equivalent_wavevectors": 6, "frequency_cm-1": 34, "speed_km_per_s": 2.7, "lifetime_ps": 9.2, "percent_of_heat": 2.7}, {"branch": 2, "at": "q = (0, 0, 1/11)", "equivalent_wavevectors": 2, "frequency_cm-1": 14, "speed_km_per_s": 2.7, "lifetime_ps": 40, "percent_of_heat": 2.6}], "heat_capacity_weighted_anharmonic_linewidth_percent_of_frequency": 4.7, "cubic_forces_at_classical_thermal_displacements_percent_of_harmonic": 24, "four_phonon_percent_of_heat_carrying_phonons_scattering": 12, "tunnelling_percent_of_conductivity": 23}, "structure": {"cell": {"a": 10.209, "c": 5.711}, "sites": [["Ag", "2a", 0, 0, 0], ["Sm", "6c", 0.1243, 0.36, 0.4537], ["Si", "2b", "1/3", "2/3", 0.8632], ["S", "2b", "1/3", "2/3", 0.231], ["S", "6c", 0.093, 0.2697, 0.9703], ["S", "6c", 0.1139, 0.5898, 0.7167]], "relaxed_in": "r²SCAN", "starting_structure": "a calculated one from the Materials Project"}, "ground_state": {"method": "r²SCAN", "program": "our DFT code", "energy_above_hull_meV_per_atom": 0, "magnetic_order_without_4f_moments": "none"}, "notes_on_the_results": {"notes": ["The conductivity would be 14% higher without four-phonon scattering, and unchanged in the relaxation-time approximation.", "Our own correction for the longest sound waves, which phono3py's mesh samples poorly, gives 11% of the conductivity.", "The grains' walls are taken to scatter every phonon. The conductivity in grains includes 0.27 W/(m K) of tunnelling, which was calculated again with the walls' scattering added to the modes' widths. The values by axis within one grain include tunnelling.", "Tunnelling isn't calculated again for the mean values without four-phonon scattering and with one isotope of each element, but is held at 0.27 W/(m K).", "By the fitted force constants, the lowest optical mode at Γ is 35 cm⁻¹, moving the atoms mostly along c, with 84% of its kinetic energy on Ag and 12% on Sm; and the lowest mode of the waves that double the cell, at M, is 31 cm⁻¹, moving the atoms mostly along c, with 91% of its kinetic energy on Ag. Under 40 cm⁻¹ the fit can be off by tens of cm⁻¹, and can hide a weak instability. A mode can be low because its atoms are heavy, so these shares needn't show which atom is held most loosely.", "At 600 K its phonons are strongly damped. Heat then also shifts their frequencies, which is left out, and can change the value by a third or more.", "A separate calculation of its harmonic spectrum, by frozen waves, found no imaginary mode at its own wavevectors."]}, "run_times": {"this_property": ["Drawing of randomly displaced supercells: 2 s on 4 vCPUs (AMD EPYC).", "Our DFT code, r²SCAN single point, 62 runs: from 9 s (72 atoms, 3 k-points) to 68 s (120 atoms, 2×2×2 k-mesh) on 16 vCPUs (AMD EPYC), summing to 28 min.", "Our DFT code, r²SCAN DFPT permittivity and Born charges with their ground state (24 atoms, 45 k-points, 288-point k-mesh for the field's response in a reduced basis): 8.4 min on 16 vCPUs (AMD EPYC).", "phono3py and FourPhonon, phonon Boltzmann transport with three-phonon scattering and randomly sampled four-phonon processes, after a fit of force constants to given forces (24 atoms, 275 three-phonon q-points): 3.9 min on 16 vCPUs (AMD EPYC).", "Together these used 11 vCPU-hours."]}}